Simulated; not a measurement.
{"series": "Ions by the loss of OH from SiFₙ(OH)2, in the gas", "what_changes": "the number of F ligands, n", "about": "These values are gathered from the members' own records, and the series may have further members that aren't given here. A pair of members is compared in the methods that have both. The methods disagree on it if two put it in opposite orders, each by more than any stated margin, and it's otherwise too close to tell if one is within that margin. Signs are counted likewise. A percentage is null where the mean size is within the margin. Agreement between methods doesn't show that they're right.", "quantities": [{"quantity": "the threshold at 0 K of dissociative attachment, with the electron on what is lost, in eV", "methods_and_checks": ["A threshold is the least energy that an electron has to bring for the parts at rest, with no barrier or resonance calculated, and a negative one means that the step gives out energy. Single points in PySCF, in a triple-zeta basis with diffuse functions (quadruple zeta for CCSD(T)), on ωB97X-D3(BJ) structures, with a shared spin–orbit shift and, unless the value is vertical, zero-point energy. A member may never have been made. Each ion has the lowest form that any start reached. Other isomers weren't searched for, and may lie lower. Thresholds of attachment aren't checked against measurements."], "members": [{"member": "e⁻ + Si(OH)2 → Si(OH) + OH⁻", "ωB97M-V": 3.71, "PBE0-D3(BJ)": 3.6, "r²SCAN-D4": 3.6, "B2GP-PLYP-D3(BJ)": 3.58, "CCSD(T)": 3.6}, {"member": "e⁻ + SiF(OH)2 → SiF(OH) + OH⁻", "ωB97M-V": 1.48, "PBE0-D3(BJ)": 1.85, "r²SCAN-D4": 1.99, "B2GP-PLYP-D3(BJ)": 1.67, "CCSD(T)": 1.61}, {"member": "e⁻ + SiF2(OH)2 → SiF2(OH) + OH⁻", "ωB97M-V": 4.24, "PBE0-D3(BJ)": 4.1, "r²SCAN-D4": 4.05, "B2GP-PLYP-D3(BJ)": 4.13, "CCSD(T)": 4.2}], "agreement": {"margin": 0.05, "all methods": {"on_each_member's_sign": {"agree": 3, "disagree": 0}, "on_each_pair's_order": {"agree": 3, "disagree": 0}}, "PBE0-D3(BJ) against ωB97M-V": {"on_each_member's_sign": {"agree": 3, "disagree": 0}, "on_each_pair's_order": {"agree": 3, "disagree": 0}, "mean_difference": 0.04, "mean_absolute_difference_as_percent_of_the_mean_size": 6.6, "mean_absolute_difference_in_changes_between_members_as_percent_of_their_mean_size": 18.5}, "r²SCAN-D4 against ωB97M-V": {"on_each_member's_sign": {"agree": 3, "disagree": 0}, "on_each_pair's_order": {"agree": 3, "disagree": 0}, "mean_difference": 0.07, "mean_absolute_difference_as_percent_of_the_mean_size": 8.6, "mean_absolute_difference_in_changes_between_members_as_percent_of_their_mean_size": 25.4}, "B2GP-PLYP-D3(BJ) against ωB97M-V": {"on_each_member's_sign": {"agree": 3, "disagree": 0}, "on_each_pair's_order": {"agree": 3, "disagree": 0}, "mean_difference": -0.0167, "mean_absolute_difference_as_percent_of_the_mean_size": 4.6, "mean_absolute_difference_in_changes_between_members_as_percent_of_their_mean_size": 11.6}, "CCSD(T) against ωB97M-V": {"on_each_member's_sign": {"agree": 3, "disagree": 0}, "on_each_pair's_order": {"agree": 3, "disagree": 0}, "mean_difference": -0.00667, "mean_absolute_difference_as_percent_of_the_mean_size": 3.0, "mean_absolute_difference_in_changes_between_members_as_percent_of_their_mean_size": 8.7}}}, {"quantity": "the threshold at 0 K of dissociative ionisation, in eV", "methods_and_checks": ["A threshold is the least energy that an electron has to bring for the parts at rest, with no barrier or resonance calculated, and a negative one means that the step gives out energy. Single points in PySCF, in a triple-zeta basis with diffuse functions (quadruple zeta for CCSD(T)), on ωB97X-D3(BJ) structures, with a shared spin–orbit shift and, unless the value is vertical, zero-point energy. A member may never have been made. Each ion has the lowest form that any start reached. Other isomers weren't searched for, and may lie lower. The check that follows covers only the members that are marked as within it. On 16 measured thresholds of dissociative ionisation (of halomethanes, three hydrides and three carbonyls), ωB97M-V is off by a mean of 0.25 eV (2.1%), which passes the limit of 3% that was set beforehand, as do its trends."], "members": [{"member": "e⁻ + Si(OH)2 → Si(OH)⁺ + OH + 2 e⁻", "ωB97M-V": 11.84, "PBE0-D3(BJ)": 11.95, "r²SCAN-D4": 12.02, "B2GP-PLYP-D3(BJ)": 11.9, "CCSD(T)": 12.0}, {"member": "e⁻ + SiF(OH)2 → SiF(OH)⁺ + OH + 2 e⁻", "ωB97M-V": 13.1, "PBE0-D3(BJ)": 13.17, "r²SCAN-D4": 13.18, "B2GP-PLYP-D3(BJ)": 13.18, "CCSD(T)": 13.29}, {"member": "e⁻ + SiF2(OH)2 → SiF2(OH)⁺ + OH + 2 e⁻", "ωB97M-V": 14.06, "PBE0-D3(BJ)": 14.02, "r²SCAN-D4": 14.03, "B2GP-PLYP-D3(BJ)": 14.07, "CCSD(T)": 14.18}], "agreement": {"margin": 0.05, "all methods": {"on_each_member's_sign": {"agree": 3, "disagree": 0}, "on_each_pair's_order": {"agree": 3, "disagree": 0}}, "PBE0-D3(BJ) against ωB97M-V": {"on_each_member's_sign": {"agree": 3, "disagree": 0}, "on_each_pair's_order": {"agree": 3, "disagree": 0}, "mean_difference": 0.0467, "mean_absolute_difference_as_percent_of_the_mean_size": 0.6, "mean_absolute_difference_in_changes_between_members_as_percent_of_their_mean_size": 6.8}, "r²SCAN-D4 against ωB97M-V": {"on_each_member's_sign": {"agree": 3, "disagree": 0}, "on_each_pair's_order": {"agree": 3, "disagree": 0}, "mean_difference": 0.0767, "mean_absolute_difference_as_percent_of_the_mean_size": 0.7, "mean_absolute_difference_in_changes_between_members_as_percent_of_their_mean_size": 9.5}, "B2GP-PLYP-D3(BJ) against ωB97M-V": {"on_each_member's_sign": {"agree": 3, "disagree": 0}, "on_each_pair's_order": {"agree": 3, "disagree": 0}, "mean_difference": 0.05, "mean_absolute_difference_as_percent_of_the_mean_size": 0.4, "mean_absolute_difference_in_changes_between_members_as_percent_of_their_mean_size": 3.2}, "CCSD(T) against ωB97M-V": {"on_each_member's_sign": {"agree": 3, "disagree": 0}, "on_each_pair's_order": {"agree": 3, "disagree": 0}, "mean_difference": 0.157, "mean_absolute_difference_as_percent_of_the_mean_size": 1.2, "mean_absolute_difference_in_changes_between_members_as_percent_of_their_mean_size": 3.2}}}, {"quantity": "the threshold at 0 K of dissociative attachment, with the electron on what remains, in eV", "methods_and_checks": ["A threshold is the least energy that an electron has to bring for the parts at rest, with no barrier or resonance calculated, and a negative one means that the step gives out energy. Single points in PySCF, in a triple-zeta basis with diffuse functions (quadruple zeta for CCSD(T)), on ωB97X-D3(BJ) structures, with a shared spin–orbit shift and, unless the value is vertical, zero-point energy. A member may never have been made. Each ion has the lowest form that any start reached. Other isomers weren't searched for, and may lie lower. Thresholds of attachment aren't checked against measurements."], "members": [{"member": "e⁻ + Si(OH)2 → Si(OH)⁻ + OH", "ωB97M-V": 5.1, "PBE0-D3(BJ)": 4.67, "r²SCAN-D4": 4.63, "B2GP-PLYP-D3(BJ)": 4.98, "CCSD(T)": 4.96}, {"member": "e⁻ + SiF(OH)2 → SiF(OH)⁻ + OH", "ωB97M-V": 3.34, "PBE0-D3(BJ)": 3.35, "r²SCAN-D4": 3.47, "B2GP-PLYP-D3(BJ)": 3.5, "CCSD(T)": 3.47}, {"member": "e⁻ + SiF2(OH)2 → SiF2(OH)⁻ + OH", "ωB97M-V": 3.78, "PBE0-D3(BJ)": 3.77, "r²SCAN-D4": 3.88, "B2GP-PLYP-D3(BJ)": 3.92, "CCSD(T)": 3.95}], "agreement": {"margin": 0.05, "all methods": {"on_each_member's_sign": {"agree": 3, "disagree": 0}, "on_each_pair's_order": {"agree": 3, "disagree": 0}}, "PBE0-D3(BJ) against ωB97M-V": {"on_each_member's_sign": {"agree": 3, "disagree": 0}, "on_each_pair's_order": {"agree": 3, "disagree": 0}, "mean_difference": -0.143, "mean_absolute_difference_as_percent_of_the_mean_size": 3.7, "mean_absolute_difference_in_changes_between_members_as_percent_of_their_mean_size": 25.0}, "r²SCAN-D4 against ωB97M-V": {"on_each_member's_sign": {"agree": 3, "disagree": 0}, "on_each_pair's_order": {"agree": 3, "disagree": 0}, "mean_difference": -0.08, "mean_absolute_difference_as_percent_of_the_mean_size": 5.7, "mean_absolute_difference_in_changes_between_members_as_percent_of_their_mean_size": 34.1}, "B2GP-PLYP-D3(BJ) against ωB97M-V": {"on_each_member's_sign": {"agree": 3, "disagree": 0}, "on_each_pair's_order": {"agree": 3, "disagree": 0}, "mean_difference": 0.06, "mean_absolute_difference_as_percent_of_the_mean_size": 3.4, "mean_absolute_difference_in_changes_between_members_as_percent_of_their_mean_size": 15.9}, "CCSD(T) against ωB97M-V": {"on_each_member's_sign": {"agree": 3, "disagree": 0}, "on_each_pair's_order": {"agree": 3, "disagree": 0}, "mean_difference": 0.0533, "mean_absolute_difference_as_percent_of_the_mean_size": 3.6, "mean_absolute_difference_in_changes_between_members_as_percent_of_their_mean_size": 17.6}}}]}